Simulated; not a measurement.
{"material": "ScB₂ on 4H-SiC(000-1)", "family": "contacts to silicon carbide", "design": {"semiconductor": "4H-SiC", "face": "(000-1)", "contact": "ScB2"}, "name": "ScB₂ on 4H-SiC(000-1)", "semiconductor": "4H-SiC", "semiconductor_face": "(000-1)", "contact": "ScB2", "contact_structure": "relaxed from COD 1510831", "contact_space_group": "P6/mmm", "spin": "none, so any magnetic order is left out", "terminating_element": null, "segregated_element": null, "method": "Periodic cells of alternating semiconductor and contact, each with two interfaces and its own orientation of the contact, which takes the strain. The learned potential PET-MAD chose each cell's endings and arrangement. Our DFT code then relaxed all but the semiconductor's middle in r²SCAN (PAW, 480 eV). A barrier joins r²SCAN's Fermi level to the bulk's HSE06 band edges through the electrostatic potential in that middle, with spin–orbit coupling in the valence edge. It is the named face's, and the interface energy is the mean of that face's and the opposite one's. The interface energy is against the bulk semiconductor and the strained contact, whose strain energy is the learned potential's, at the chemical potentials given, which are in the middle of any range that is left free, and against the pure element for any added atoms. That with no reservoir has each cell at the potentials that favour it least, of those that the two crystals allow. A relaxation has settled once its forces are under 0.12 eV/Å and the next step promises under 0.03 eV, or once they are under 0.35 eV/Å and two steps have gained under 0.03 eV.", "check_against_measurements": {"summary": "This method failed its comparison with measurements on such contacts. Against 8 published barriers of cleanly laid or reacted contacts on bare 6H-SiC, it was 0.39 eV off (root mean square), and 0.18 eV too high on average. Seven more, on oxygen-covered 3C-SiC, were 0.71 eV too low. Over all 15, the difference between two contacts was 0.51 eV off, which is worse than the 0.41 eV of predicting none, and had the right sign in only 12 of 23 pairs that differ by 0.2 eV or more. Most compounds, and interface energies, are unchecked. The calculated gaps are 0.11 to 0.14 eV under the measured ones in Hara's thesis (Kyoto University). So these values are this method's, and aren't known to be a real contact's.", "properties": {}}, "notes": ["with one cell, the barrier is that of the arrangement found, and another search could give a different one", "on this polar face the barrier is rough, as the potential's slope in the semiconductor's middle is followed in a straight line to the face", "every interface is clean and at 0 K; the search lets the outer 3 to 4 Å of each crystal mix, which for a reactive metal can take up most or all of the contact, as that may be only 11 Å thick", "the search is short and can miss the lowest arrangement, and the barriers have no image lowering or band bending", "the k-mesh is shifted to leave out the zone's centre, so states at a band's very edge aren't sampled; a negative barrier means that the Fermi level lies in the band, and its size is rough", "VASP supplied the band edges' small steps from the k-mesh to the true extrema, and the spin–orbit shift", "the search could add or remove outer atoms, so the element that meets the contact needn't be the one that usually ends this face"], "electron_barrier_eV": 0.99, "hole_barrier_eV": 2.15, "hse06_band_gap_eV": 3.14, "interface_energy_J_per_m2": 0.77, "interface_energy_with_no_reservoir_J_per_m2": 2.12, "values_are": "means over the cells", "cells_without_a_result": 0, "barrier_standard_error_eV": 0.27, "barrier_standard_error_is": "from the 0.27 eV by which such a contact's cells usually scatter", "chemical_potentials_against_the_elements_eV": {"Si": -0.36, "C": -0.36, "Sc": -1.37, "B": -0.69}, "cells": [{"contact_face": "(0001)", "contact_strains_percent": [-2.1, -2.1], "area_angstrom2": 24.6, "formula": "C27B24Sc15Si27", "electron_barrier_eV": 0.99, "hole_barrier_eV": 2.15, "interface_energy_J_per_m2": 0.77, "rough_electron_barrier_at_the_opposite_face_eV": 1.23, "k_mesh": [6, 6, 1], "largest_force_eV_per_angstrom": 0.101, "relaxation_settled": true, "thickest_mixed_layer_angstrom": 0.0, "contact_atoms": 39, "contact_atoms_over_3.6_angstrom_from_the_semiconductors": 30, "structure_from_the_learned_potential": {"lattice_angstrom": [[4.614, 2.664, 0.0], [-4.614, 2.664, 0.0], [0.001, -1.775, 38.865]], "species": ["B", "B", "B", "B", "B", "B", "Sc", "Sc", "Sc", "Si", "Si", "Si", "C", "C", "C", "Si", "Si", "Si", "C", "C", "C", "Si", "Si", "Si", "C", "C", "C", "Si", "Si", "Si", "C", "C", "C", "Si", "Si", "Si", "C", "C", "C", "Si", "Si", "Si", "C", "C", "C", "Si", "Si", "Si", "C", "C", "C", "Si", "Si", "Si", "C", "C", "C", "Si", "Si", "Si", "C", "C", "C", "Sc", "Sc", "Sc", "B", "B", "B", "B", "B", "B", "Sc", "Sc", "Sc", "B", "B", "B", "B", "B", "B", "Sc", "Sc", "Sc", "B", "B", "B", "B", "B", "B", "Sc", "Sc", "Sc"], "cartesian_positions_angstrom": [[1.539, 2.664, -14.338], [0.001, 5.328, -14.338], [-1.537, 2.664, -14.338], [0.002, 1.776, -14.327], [1.54, 4.439, -14.327], [-1.536, 4.439, -14.327], [-3.075, 3.557, -12.541], [0.0, 3.557, -12.541], [-1.538, 0.893, -12.541], [-1.534, 2.667, -10.37], [0.004, 5.331, -10.37], [1.542, 2.667, -10.37], [-1.535, 0.891, -9.765], [0.003, 3.555, -9.765], [-3.073, 3.555, -9.765], [-1.537, 0.891, -7.866], [-3.074, 3.555, -7.866], [0.001, 3.554, -7.866], [-3.076, 1.778, -7.258], [0.001, 1.778, -7.258], [-1.537, 4.443, -7.258], [-0.001, 1.778, -5.351], [1.537, 4.442, -5.351], [-1.538, 4.442, -5.351], [1.537, 0.89, -4.726], [-1.539, 0.89, -4.726], [-0.001, 3.553, -4.726], [1.538, 0.888, -2.832], [-1.538, 0.888, -2.832], [0.0, 3.552, -2.832], [-1.538, 2.664, -2.209], [0.0, 0.0, -2.209], [1.538, 2.664, -2.209], [-1.538, 2.664, -0.315], [0.0, 0.0, -0.315], [1.538, 2.664, -0.315], [1.538, 0.888, 0.315], [-1.538, 0.888, 0.315], [0.0, 3.552, 0.315], [1.538, 0.888, 2.203], [-1.538, 0.888, 2.203], [0.0, 3.552, 2.203], [0.0, 1.776, 2.826], [1.538, 4.44, 2.826], [-1.538, 4.44, 2.826], [-0.0, 1.775, 4.716], [1.538, 4.439, 4.716], [-1.538, 4.439, 4.716], [1.537, 0.887, 5.355], [-1.538, 0.887, 5.355], [0.0, 3.551, 5.355], [-1.539, 0.885, 7.23], [-0.001, 3.548, 7.23], [1.537, 0.885, 7.23], [1.537, 2.66, 7.866], [-0.001, -0.004, 7.866], [-1.539, 2.66, 7.866], [-1.537, 2.662, 9.74], [1.539, 2.662, 9.74], [0.001, -0.002, 9.74], [1.539, 0.886, 10.419], [0.001, 3.55, 10.419], [-1.537, 0.886, 10.419], [-3.075, 1.774, 12.096], [3.076, 1.774, 12.096], [0.0, 1.774, 12.096], [-4.612, 2.659, 13.815], [-1.536, 2.659, 13.815], [1.539, 2.659, 13.815], [0.0, 3.548, 13.856], [-1.538, 0.884, 13.856], [-3.075, 3.548, 13.856], [3.076, 1.776, 15.628], [0.0, 1.776, 15.628], [-3.075, 1.776, 15.628], [-1.536, 2.661, 17.405], [0.002, -0.002, 17.405], [1.54, 2.661, 17.405], [1.539, 0.886, 17.407], [-1.537, 0.886, 17.407], [0.001, 3.55, 17.407], [3.077, 1.778, 19.192], [0.001, 1.778, 19.192], [-3.075, 1.778, 19.192], [-1.535, 2.663, 20.974], [0.002, -0.0, 20.974], [1.54, 2.663, 20.974], [1.54, 0.888, 20.973], [-1.536, 0.888, 20.973], [0.002, 3.552, 20.973], [3.077, 1.78, 22.757], [0.002, 1.78, 22.757], [-3.074, 1.78, 22.757]]}, "structure_relaxed_in_r2scan": {"lattice_angstrom": [[4.614, 2.664, 0.0], [-4.614, 2.664, 0.0], [-0.001, -1.778, 38.835]], "species": ["B", "B", "B", "B", "B", "B", "Sc", "Sc", "Sc", "Si", "Si", "Si", "C", "C", "C", "Si", "Si", "Si", "C", "C", "C", "Si", "Si", "Si", "C", "C", "C", "Si", "Si", "Si", "C", "C", "C", "Si", "Si", "Si", "C", "C", "C", "Si", "Si", "Si", "C", "C", "C", "Si", "Si", "Si", "C", "C", "C", "Si", "Si", "Si", "C", "C", "C", "Si", "Si", "Si", "C", "C", "C", "Sc", "Sc", "Sc", "B", "B", "B", "B", "B", "B", "Sc", "Sc", "Sc", "B", "B", "B", "B", "B", "B", "Sc", "Sc", "Sc", "B", "B", "B", "B", "B", "B", "Sc", "Sc", "Sc"], "cartesian_positions_angstrom": [[1.539, 2.666, -14.353], [0.001, 5.33, -14.353], [-1.537, 2.666, -14.353], [0.001, 1.778, -14.339], [1.539, 4.442, -14.339], [-1.537, 4.442, -14.339], [-3.075, 3.554, -12.602], [0.001, 3.554, -12.602], [-1.537, 0.89, -12.602], [-1.537, 2.664, -10.386], [0.0, 5.328, -10.386], [1.538, 2.664, -10.386], [-1.537, 0.889, -9.753], [0.001, 3.552, -9.753], [-3.075, 3.552, -9.753], [-1.537, 0.888, -7.866], [-3.075, 3.552, -7.866], [0.0, 3.552, -7.866], [-3.075, 1.776, -7.247], [0.0, 1.776, -7.247], [-1.537, 4.439, -7.246], [0.001, 1.776, -5.351], [1.539, 4.44, -5.351], [-1.537, 4.44, -5.35], [1.539, 0.888, -4.721], [-1.537, 0.888, -4.721], [0.001, 3.552, -4.721], [1.538, 0.888, -2.832], [-1.538, 0.888, -2.832], [0.0, 3.552, -2.832], [-1.538, 2.664, -2.209], [0.0, 0.0, -2.209], [1.538, 2.664, -2.209], [-1.538, 2.664, -0.315], [0.0, 0.0, -0.315], [1.538, 2.664, -0.315], [1.538, 0.888, 0.315], [-1.538, 0.888, 0.315], [0.0, 3.552, 0.315], [1.538, 0.888, 2.203], [-1.538, 0.888, 2.203], [0.0, 3.552, 2.203], [0.0, 1.776, 2.826], [1.538, 4.44, 2.826], [-1.538, 4.44, 2.826], [0.0, 1.777, 4.721], [1.538, 4.44, 4.721], [-1.538, 4.44, 4.721], [1.538, 0.889, 5.357], [-1.538, 0.889, 5.357], [-0.0, 3.553, 5.357], [-1.538, 0.889, 7.244], [-0.0, 3.553, 7.244], [1.538, 0.889, 7.244], [1.538, 2.665, 7.868], [-0.0, 0.002, 7.868], [-1.538, 2.665, 7.868], [-1.538, 2.666, 9.758], [1.538, 2.666, 9.758], [-0.0, 0.003, 9.758], [1.538, 0.891, 10.419], [0.0, 3.555, 10.419], [-1.538, 0.891, 10.419], [-3.076, 1.774, 12.101], [3.076, 1.774, 12.101], [0.0, 1.774, 12.101], [-4.614, 2.664, 13.815], [-1.538, 2.664, 13.815], [1.538, 2.664, 13.815], [0.0, 3.552, 13.847], [-1.538, 0.888, 13.847], [-3.076, 3.552, 13.847], [3.076, 1.776, 15.615], [0.0, 1.776, 15.615], [-3.076, 1.776, 15.615], [-1.538, 2.665, 17.385], [0.0, 0.001, 17.385], [1.538, 2.665, 17.385], [1.538, 0.888, 17.386], [-1.538, 0.888, 17.386], [0.0, 3.551, 17.386], [3.076, 1.776, 19.162], [0.0, 1.776, 19.162], [-3.076, 1.776, 19.162], [-1.538, 2.665, 20.934], [0.0, 0.001, 20.934], [1.538, 2.665, 20.934], [1.538, 0.888, 20.934], [-1.538, 0.888, 20.934], [0.0, 3.552, 20.934], [3.076, 1.777, 22.709], [0.0, 1.777, 22.709], [-3.076, 1.777, 22.709]]}}], "notes_on_the_results": {"notes": ["the search could add or remove atoms at the chemical potentials given, as if from a reservoir, and the interface energy includes what that gained; had the two crystals been their only source, with pure elements left over, the same cells would give 2.12 J/m², or less if those elements reacted in turn"]}, "run_times": ["structure search with the learned potential PET-MAD, 3 runs (93 to 227 atoms): 567 to 1,664 s each on 16 vCPUs (AMD EPYC).", "r²SCAN relaxation in our DFT code (93 atoms): 86 s on 16 vCPUs (AMD EPYC).", "r²SCAN single point in our DFT code (93 atoms): 152 s on 16 vCPUs (Intel Xeon)."]}